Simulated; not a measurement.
{"step": "CH3N* → CH3* + N*", "face": "hexagonal MoSi₂(10-11)", "about": "Part of a network of reactions for the thermal atomic layer deposition of MoSi2 on itself. The slab was cut from the crystal at rev-vdW-DF2's lattice (a = 4.612, c = 6.600 Å), and is 6.8 Å thick, with its lowest 45% of atoms held and Si outermost. In rev-vdW-DF2 it had the lowest surface energy, by only 0.7%, of 24 endings of 6 low-index faces that aren't polar, each in its smallest cell, at chemical potentials midway between those of the film's equilibria with its two neighbouring solids. In rev-vdW-DF2's tests of this slab with Cl, CO and an adatom, a finer k-mesh than the energies' moved an energy of adsorption by up to 0.02 eV (1.5%), a wider cell (where the site was the same) by 0.02 eV (1.3%), and more held layers by 0.03 eV (2.0%), where the percentages are of those energies' mean size. The solid MoSi2 of a cycle's reactions is the usual form, against which this one's static energy is +0.028 eV an atom in rev-vdW-DF2. The film is taken to be this form of the crystal, though it may grow in another, or be amorphous.", "method": "Plane-wave PAW DFT in our DFT code. rev-vdW-DF2 made the structures and vibrations, from starts that learned potentials proposed, and r²SCAN+rVV10, optB88-vdW and RPBE are single points on those structures. optB88-vdW is close kin to rev-vdW-DF2, so their agreement shows little, and RPBE has no dispersion, so it binds large fragments too weakly. A star marks what is adsorbed. Each fragment is alone in its cell on a clean face, where a film that grows is crowded and rough. Energies are electronic, with no zero-point energy unless they say so. The slab is Mo18Si42, with its lowest 27 atoms held, in a cell of 1.07 nm² by 22.5 Å, with a dipole correction. Its k-mesh is 2×2 shifted for structures and 3×3 for energies, which are extrapolated from a Gaussian smearing of 0.2 eV. Each energy had a search for lower electronic states. rev-vdW-DF2's also tested for a magnet, and the other methods have spin only where it found one. Wavenumbers are with the slab held still, so by the reduced mass the stretch of a bond to one of its atoms is too low, by up to about half where that atom is much the lighter. Reactants and products are each at their lowest found, and apart, from runs that aren't among those timed here. Atoms count as bonded within 1.22 times the sum of their covalent radii plus 0.1 Å, and hollows of different stacking aren't told apart.", "search": "The learned potential PET-MAD began 18 scans and 40 guesses with the bonds half made, and refined the lowest, which it also tried at 24 other places. Another learned potential climbed from 32 copies of the lowest tops. DFT tried 4 of the lowest paths, and a lower one may exist. Moves between sites and conformers are taken to be faster than the step. One calculator jumped between all these structures, which is the likely cause of any warning on its trajectory's energy.", "known_errors": ["Against 15 barriers of small molecules on Ru, Rh, Ir and NiAl, derived from measurements (three are those of functionals that match molecular beams, one of them RPBE), the mean absolute error was 0.41 eV (46% of the mean size) in rev-vdW-DF2, 0.50 (55%) in r²SCAN+rVV10, 0.35 (39%) in optB88-vdW and 0.16 (18%) in RPBE. On average rev-vdW-DF2 put the 7 from the gas 0.56 eV (77%) too low, the 5 splittings on the surface 0.29 eV (31%) too low and the 3 recombinations 0.28 eV (22%) too high. In rev-vdW-DF2, 29 differences between them of over 0.2 eV (0.87 on average) were 58% off, and 86% had the right sign. So rev-vdW-DF2 missed our pass mark (0.2 eV and 25%, with differences under 50% off and 85% right in sign). RPBE met it. Trends between faces are barely tested. No measured case had a halogen, a precursor or a large ligand, or was on Mo or a silicide.", "A random 162 steps were searched again on PET-MAD alone, about three times as hard and from another seed. In rev-vdW-DF2 its top was over 0.1 eV lower (about 14% of a typical barrier) in 24, and that much higher in 11. Only 10 of the lower ones were converged saddles that lead to the products, and those were at most 0.5 eV lower.", "As a test of the program alone, VASP made r²SCAN+rVV10 single points on the same structures for 1099 steps of smaller fragments without spin. Its barriers differed from our DFT code's by a mean 0.004 eV (0.6% of their mean size), and by at most 0.03."], "outcome": "The top is a saddle that was converged on DFT's forces, with a negative curvature along its mode. DFT relaxations from its two sides gave the structures before and after it. Those could stop at 0.05 eV/Å, so either may be a shelf and no true minimum.", "top_above_the_reactants_eV": {"rev-vdW-DF2": 2.17, "r²SCAN+rVV10": 2.32, "optB88-vdW": 2.13, "RPBE": 2.06, "range": "0.26 eV, 12% of their mean size (0.19 eV without RPBE)"}, "reaction_energy_eV": {"rev-vdW-DF2": 0.17, "r²SCAN+rVV10": 0.09, "optB88-vdW": 0.13, "RPBE": 0.06, "range": "0.11 eV, 98% of their mean size (0.08 eV without RPBE)", "signs": "agree"}, "rates": {"about": "By transition-state theory, at kT/h over the highest in free energy of the top and the two sides, with no tunnelling, diffusion or count of equivalent paths. Where two fragments meet, a constant is per site, and is to be multiplied by both coverages. The adsorbate's atoms vibrate harmonically on a rigid slab, with imaginary modes and those under 50 cm⁻¹ raised to that, which understates the entropy of what is loosely bound.", "°C": [200, 300, 400], "forward": {"rev-vdW-DF2_zero_point_change_to_the_top_eV": -0.12, "rev-vdW-DF2_prefactor_over_the_top_at_300_°C_per_s": "2.4e+13", "log10_rate_constant_per_s": {"rev-vdW-DF2": [-8.5, -4.6, -1.8], "r²SCAN+rVV10": [-10.2, -6.0, -3.0], "optB88-vdW": [-8.1, -4.3, -1.6], "RPBE": [-7.4, -3.6, -1.0], "range": [2.8, 2.4, 2.0], "range_without_RPBE": [2.1, 1.7, 1.4]}}, "backward": {"rev-vdW-DF2_zero_point_change_to_the_top_eV": -0.04, "rev-vdW-DF2_prefactor_over_the_top_at_300_°C_per_s": "7.9e+12", "log10_rate_constant_per_s": {"rev-vdW-DF2": [-8.1, -4.4, -1.8], "r²SCAN+rVV10": [-10.6, -6.4, -3.5], "optB88-vdW": [-8.1, -4.4, -1.8], "RPBE": [-8.1, -4.4, -1.8], "range": [2.5, 2.0, 1.7], "range_without_RPBE": [2.5, 2.0, 1.7]}}}, "in_rev-vdW-DF2": {"apart": {"CH3N*": "N to 1 Mo and 2 Si", "CH3*": "C to 1 Si", "N*": "N to 1 Mo and 2 Si"}, "along_the_path": {"before": {"eV_against_the_top_on_the_structures_mesh": -2.15, "parting_C1–N5_Å": 1.48, "bonded": "N to 1 Mo and 2 Si"}, "top": {"eV_against_the_top_on_the_structures_mesh": 0.0, "parting_C1–N5_Å": 2.14, "bonded": "C to 1 Si; N to 1 Mo and 2 Si"}, "after": {"eV_against_the_top_on_the_structures_mesh": -1.71, "parting_C1–N5_Å": 2.87, "bonded": "C to 1 Si; N to 1 Mo and 2 Si"}}, "at_the_top": {"bonds_to_the_slab_Å": {"C1–Si(s)": [2.36], "N5–Si(s)": [1.77, 1.8], "N5–Mo(s)": [2.1]}, "own_bonds_Å": {"C1–H2": 1.09, "C1–H3": 1.09, "C1–H4": 1.1}, "bader_charge_e": -1.74, "bader_charges_e": {"C1": -0.13, "H2": 0.06, "H3": 0.06, "H4": 0.05, "N5": -1.77}, "work_function_eV": {"clean": 5.07, "with_it": 4.66}, "d_band_centre_of_the_bonded_atoms_when_clean_eV": -0.1, "largest_move_of_a_slab_atom_Å": 0.36, "wavenumbers_cm-1": "452i 95 140 260 286 425 581 712 736 1051 1355 1392 2974 3104 3149", "structure_Å": "C1 0.00 0.00 2.32; H2 0.50 -0.90 2.67; H3 -1.09 -0.05 2.31; H4 0.41 0.91 2.76; N5 0.39 -0.78 0.36; Si(s) 0.42 0.99 0.21; Mo(s) -0.94 -1.27 -1.20; Si(s) 1.55 -1.85 -0.52"}}, "run_times": ["a search for a fragment's poses with the learned potential PET-MAD (65 atoms): 158 s on 16 vCPUs (AMD EPYC).", "a search for a step's saddles with the learned potential PET-MAD (65 atoms): 996 s on 16 vCPUs (Intel Xeon).", "rev-vdW-DF2 search for a saddle and its ends in our DFT code, with the learned potential PET-MAD choosing the steps, 2 runs (65 atoms): 341 to 585 s each on 16 vCPUs (AMD EPYC, Intel Xeon).", "rev-vdW-DF2 relaxation of a slab in our DFT code (60 atoms): 35 s on 16 vCPUs (Intel Xeon).", "rev-vdW-DF2 single point on a slab in our DFT code, with a search for lower electronic states, 3 runs (60 to 65 atoms): 17 to 202 s each on 16 vCPUs (AMD EPYC, Intel Xeon).", "r²SCAN+rVV10 single point on a slab in our DFT code, with a search for lower electronic states, 2 runs (60 to 65 atoms): 61 to 126 s each on 16 vCPUs (AMD EPYC, Intel Xeon).", "optB88-vdW single point on a slab in our DFT code, with a search for lower electronic states, 2 runs (60 to 65 atoms): 65 to 101 s each on 16 vCPUs (Intel Xeon).", "RPBE single point on a slab in our DFT code, with a search for lower electronic states, 2 runs (60 to 65 atoms): 34 to 48 s each on 16 vCPUs (Intel Xeon).", "searches for saddles and their ends with a learned potential, and not DFT (65 atoms): 28 s on one shared H100.", "rev-vdW-DF2 force constants of an adsorbate by finite differences in our DFT code (65 atoms): 207 s on 16 vCPUs (AMD EPYC)."]}